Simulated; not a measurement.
{"formula": "Sc5Te", "space_group": "Cm", "property": "plasma frequency and Fermi velocity", "method": {"name": "r²SCAN", "program": "The DFT code and BoltzTraP2 26.3.1", "known_error": "In our tests on 28 metals, its plasma frequencies missed the measured ones by 13% in the median and were mostly too high, most of all in the magnets Fe and FeSn, at 1.7 and 2.6 times the measured."}, "notes": ["BoltzTraP2 interpolated the bands from 1018 irreducible k-points. The sums over the Fermi surface are at 300 K, without spin–orbit coupling. The plasma frequency is Drude's, unscreened. All electrons are taken to have one mean free path λ, which isn't calculated. Correlations that make electrons heavier are left out.", "These are the figures of the magnetic order that is given, and can change much with that order."], "caution": "The crystal's structure or ground state is in some doubt; see the notes after the results.", "values": {"plasma_frequency_eV": 1.36, "rms_fermi_velocity_1e5_m_per_s": 1.7, "resistivity_times_mean_free_path_1e-16_ohm_m2": 48.6, "lowest_plasma_frequency_eV": 0.87, "highest_plasma_frequency_eV": 1.88, "resistivity_times_mean_free_path_along_best_axis_1e-16_ohm_m2": 26.9, "resistivity_times_mean_free_path_along_worst_axis_1e-16_ohm_m2": 107, "spin_polarisation_of_current_percent": 4}, "structure": {"cell": {"a": 11.429, "b": 3.588, "c": 7.335, "beta": 105.96}, "sites": [["Sc", "2a", 0, 0, 0], ["Sc", "2a", 0.0174, 0, 0.5806], ["Sc", "2a", 0.3132, 0, 0.6755], ["Sc", "2a", 0.3511, 0, 0.2421], ["Sc", "2a", 0.6368, 0, 0.3294], ["Te", "2a", 0.6964, 0, 0.9239]], "relaxed_in": "r²SCAN", "starting_structure": "a calculated one from the Alexandria database"}, "ground_state": {"method": "r²SCAN", "program": "dft", "energy_above_hull_meV_per_atom": 123, "magnetic_order": "ferrimagnetic", "kind_of_order_is_decided_in_this_method": false}, "notes_on_the_results": {"notes": ["The plasma frequency is 1.88 eV along b, 1.13 at 25° from the normal to the ab plane and 0.87 at 3° from [10−1], with a root mean square of 1.36.", "The resistivity times λ is 26.9 × 10⁻¹⁶ Ω m² along b, 65.7 at 23° from [101] and 107 at 3° from [10−1], with a harmonic mean of 48.6.", "The mean plasma frequency is 0.98 eV for the spin of the positive moments and 0.94 eV for the spin of the negative moments, which add in squares. In these sums the two spins have 0.32 and 0.28 states per eV and atom, with root-mean-square velocities of 1.68 and 1.72 × 10⁵ m/s. With one relaxation time, the current's spin polarisation is 4%, in favour of the spin of the positive moments.", "The remaining notes are on the crystal's structure and ground state.", "DFT often gives a metal weak moments that the real one lacks, so this one's may not be real."]}, "run_times": {"this_property": ["r²SCAN single point with band energies, 5 runs (6 atoms, 768 k-points, spin-polarised): from 59 s (bands at 148 k-points) to 92 s (bands at 1,018 k-points) on 16 vCPUs (AMD EPYC), summing to 6.5 min.", "BoltzTraP2, band interpolation and Boltzmann transport, 3 runs (6 atoms, 12 bands): from 4 s (148 irreducible k-points) to 7 s (1,018 irreducible k-points) on 4 vCPUs (AMD EPYC), summing to 15 s.", "Together these used 1.8 vCPU-hours."]}}